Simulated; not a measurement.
{"formula": "Sr2Pd6SiB", "space_group": "R-3m", "property": "optical response and colour of a metal", "method": {"name": "r²SCAN", "program": "dft", "known_error": "In our tests on 21 metals, its reflectance near 633 nm missed the measured one by 4 percentage points in the median, but by 19 to 28 in copper, TiN and AuAl₂, and in an earlier test by 38 in VN."}, "notes": ["The spectrum is that of independent particles, without local fields or spin–orbit coupling. The free electrons' damping isn't calculated, but taken as 0.1 eV. The transitions between bands are smeared by 0.1 eV, and their lifetimes, which would smooth peaks and dips, are left out.", "A reflectance is a flat surface's at normal incidence, and the colour is that of its mirror reflection in daylight. They and ε are means over polarisations. The film is free-standing and has that mean ε, and the sunlight is AM1.5G. The sphere is far smaller than the wavelength, and a value for a range is a mean over photon energy. The dip is the lowest clear local minimum from 390 to 750 nm, and its place is only rough.", "The lowest plasmon is taken as the first energy at which ε₁ rises through zero with an ε₂ under 2, or under 5 if that zero is sharp. The strongest peak of energy loss can lie far higher. Over 8 eV ε₁ often grazes zero, so the plasmon can be many eV wide, and another zero could have counted. Its energy hasn't been tested against measurement."], "values": {"unscreened_plasma_energy_of_free_electrons_eV": 3.33, "least_unscreened_plasma_energy_over_polarisations_eV": 3.15, "polarisation_of_plasmon_and_onset": "along c", "lowest_plasmon_eV": 11.32, "interband_onset_eV": null, "reflectance_percent": {"450 nm": 47, "550 nm": 54, "633 nm": 48, "650 nm": 46}, "permittivity_at_633_nm": {"ε1": 3.8, "ε2": 18}, "dip_in_reflectance": {"wavelength_nm": 720, "reflectance_percent": 40}, "interband_ε2": {"0.5 eV": 71, "0.75 eV": 51, "1 eV": 24, "1.25 eV": 16, "1.5 eV": 10, "2 eV": 18, "3 eV": 9.3, "5 eV": 4.6}, "colour_CIELAB": {"L*": 78, "a*": -4, "b*": 6, "C*": 7}, "sunlight_absorbed_by_an_opaque_piece_percent": 44, "daylight_through_a_10_nm_film_percent": 29, "width_of_hyperbolic_range_eV": 0.0, "absorption_of_a_small_sphere_in_water_um2_per_um3": {"400 to 700 nm": 21, "700 to 1350 nm": 9.2}, "mean_interband_ε2_from_800_to_2500_nm": 32}, "structure": {"cell": {"a": 5.916, "c": 17.907}, "sites": [["Sr", "6c", 0, 0, 0.2789], ["Pd", "18h", 0.1559, 0.8441, 0.1058], ["Si", "3a", 0, 0, 0], ["B", "3b", 0, 0, 0.5]], "relaxed_in": "r²SCAN", "starting_structure": "a calculated one from the Alexandria database"}, "ground_state": {"method": "r²SCAN", "program": "dft", "energy_above_hull_meV_per_atom": 26, "magnetic_order": "none"}, "notes_on_the_results": {"notes": ["The free electrons' plasma energy is 3.33 eV (3.2 across c and 3.7 along c). The plasmon is given for light polarised along c, where the crystal conducts best. That polarisation's ε₁ first rises through zero at 1.50 eV, but with an ε₂ of 7.5 that is too damped to count as a plasmon. The lowest zero that is sharp, or has little loss, is the plasmon at 11.32 eV.", "Up to 8 eV, the mean ε₂ of the transitions between bands has a local peak of 19 at 2.0 eV. For light polarised along c, the ε₂ of the transitions between bands is already over 1 at 0.3 eV, the lowest energy that is looked at, so no onset is given. A clear window, in which it stays under 1 just above the plasmon, is looked for only where the plasmon lies under 5 eV.", "At 633 nm, depending on the polarisation, it reflects 52% across c and 42% along c, a contrast of 10 points.", "Between 0.5 and 5 eV, a small sphere of it in water absorbs with its most prominent peak at 1.52 eV, where its cross-section for each volume is 15 μm² per μm³ and ε is 0.63 + 7.7i for the polarisation that absorbs most. By 5 eV that cross-section has risen further, to 71. The sphere's plasmon needs ε₁ near −3.5 and a small ε₂.", "From 4.21 eV to 5.13 eV, ε₁ is negative for one polarisation and positive for another, and that is the widest of several such stretches. But to count as hyperbolic it has to be larger in size than ε₂ in both, and no such range is 0.05 eV wide. Within that stretch it comes nearest at 4.44 eV, where ε is 0.72 + 4.8i across c and −0.92 + 6.0i along c."]}, "run_times": {"this_property": ["r²SCAN single point with independent-particle optics (10 atoms, 432 k-points, 163 bands, k·p interpolation between the k-points): 1.8 min on 4 vCPUs (AMD EPYC)."]}}